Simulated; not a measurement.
{"formula": "Cr2Rh5", "space_group": "C2/c", "property": "relaxed structure and formation energy", "method": {"name": "r²SCAN", "program": "dft", "known_error": "On magnetic metals in our tests, it missed measured formation enthalpies by 0.08 eV per atom and volumes by 2% on average. Its competing phases and elements may have used any of our builds. Put on one zero, their energies agreed within 0.13 meV per atom in nine of ten, but about one magnetic run in fifty ended in another state."}, "notes": ["A learned potential took the relaxation's first steps, and DFT finished it. No distortion of lower symmetry was looked for, except any that an order of spins or orbitals brings, so the crystal may be unstable against one.", "The hull is built from a list of measured and predicted phases of these elements, in the same method. Most of those were relaxed by a learned potential and then loosely by DFT, which in a few left the potential's cell as it was.", "In our tests the cohesive energies of 22 transition metals missed by 0.4 eV per atom on average, and a compound carries its elements' errors in proportion.", "The states at the Fermi level are averaged over about 0.1 eV.", "A label such as Rh1 counts that element's sites, in the structure's order.", "The formation energy is relative to antiferromagnetic bcc Cr and fcc Rh.", "Our list of phases has no other structure of this formula, so none was compared.", "r²SCAN puts the magnetic metals Cr, Fe and Co too low in energy beside many of their compounds, so one that has been made can seem unstable, most of all where that element is among its competing phases. In our tests, the formation energies of CoSb, Co₂P, Zr₂Co, HfCo₂, FeGe, FeSi and Cr₃Si lay about 0.1 to 0.2 eV per atom above measured ones, but those of Pt's alloys with Cr or Fe (CrPt₃, FePt, FePt₃ and Fe₃Pt) lay about as far below.", "r²SCAN can give a metal moments that are too large, or that the real one lacks, and can choose the wrong order."], "caution": "Some of these results are doubtful; see the notes after them.", "structure": {"cell": {"a": 11.837, "b": 4.65, "c": 6.92, "beta": 94.89}, "sites": [["Cr", "8f", 0.0723, 0.1701, 0.1069], ["Rh", "4e", 0, 0.6733, 0.25], ["Rh", "8f", 0.1392, 0.3272, 0.4635], ["Rh", "8f", 0.2155, 0.1645, 0.8189]], "relaxed_in": "r²SCAN", "before_relaxation": {"source": "a calculated one from the Alexandria database", "space_group": "C2/c", "cell": {"a": 11.807, "b": 4.664, "c": 6.876, "beta": 95.14}, "sites": [["Cr", "8f", 0.0726, 0.1611, 0.1021], ["Rh", "4e", 0, 0.6873, 0.25], ["Rh", "8f", 0.1324, 0.3241, 0.4577], ["Rh", "8f", 0.2147, 0.1615, 0.82]]}}, "values": {"formation_energy_eV_per_atom": -0.108, "energy_above_hull_meV_per_atom": 46, "cohesive_energy_eV_per_atom": 4.99, "band_gap_eV": 0.0, "states_at_fermi_level_per_eV_per_atom": 1.08, "unenhanced_sommerfeld_coefficient_mJ_per_K2_per_mol_of_atoms": 2.54, "density_g_per_cm3": 10.83, "volume_Å3_per_atom": 13.55, "magnetic_order": "antiferromagnetic", "kind_of_order_is_decided_in_this_method": true, "net_moment_μB_per_formula_unit": 0.0, "dimensions_of_bonding": 3, "is_polar": false, "nearest_neighbours_Å": {"Cr–Rh": 2.61}, "neighbours": {"Cr": "10 Rh at 2.61 to 2.72 Å and 2 Cr at 2.68 and 2.73 Å [anticuboctahedron]", "Rh1": "6 Cr (2 at 2.65, 2 at 2.68 and 2 at 2.71 Å) and 6 Rh (4 at 2.66 and 2 at 2.68 Å) [anticuboctahedron]", "Rh2": "4 Cr at 2.61 to 2.69 Å and 8 Rh at 2.66 to 2.75 Å [anticuboctahedron]", "Rh3": "3 Cr (1 at 2.64, 1 at 2.65 and 1 at 2.72 Å) and 9 Rh at 2.66 to 2.75 Å [anticuboctahedron]"}, "lowest_mixture_of_other_formulas": [{"formula": "CrRh3", "space_group": "Pm-3m", "share_of_atoms": 0.857, "formation_energy_eV_per_atom": -0.155, "structure_is_from": "the Materials Project"}, {"formula": "CrRh", "space_group": "P4/mmm", "share_of_atoms": 0.143, "formation_energy_eV_per_atom": -0.15, "structure_is_by_analogy": true}], "energy_above_that_mixture_meV_per_atom": 46}, "notes_on_the_results": {"notes": ["The relaxed crystal is itself among the listed phases, one from Alexandria.", "In its magnetic order, a distortion shifts atoms by up to 0.01 Å, which is averaged out in the structure that is given."]}, "run_times": {"relaxation_and_ground_state": ["The learned potential PET-OMat, first guess at the structure, which DFT may not use (14 atoms): 12 s on 4 vCPUs (AMD EPYC).", "r²SCAN single point (14 atoms, 50 k-points, spin-polarised): 85 s on 4 vCPUs (Intel Xeon).", "r²SCAN single point (14 atoms, 192 k-points, spin-polarised, light settings): 34 s on 16 vCPUs (Intel Xeon).", "r²SCAN relaxation, 3 runs (spin-polarised, 6 steps): from 34 s (14 atoms, 240 k-points) to 69 s (28 atoms, 112 k-points) on 16 vCPUs, summing to 2.6 min.", "r²SCAN single point (14 atoms, 192 k-points, light settings): 24 s on 4 vCPUs (Intel Xeon).", "r²SCAN single point, 17 runs (spin-polarised): from 12 s (14 atoms, 192 k-points, light settings) to 70 s (28 atoms, 280 k-points) on 16 vCPUs, summing to 9.2 min.", "r²SCAN single point with band energies, 2 runs (28 atoms, 280 k-points, bands at 182 k-points, spin-polarised): 2.1 to 2.4 min each on 16 vCPUs (AMD EPYC).", "Together these used 4.6 vCPU-hours."]}}